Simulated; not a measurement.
{"formula": "Cu3Ga3Te4Se2", "space_group": "C2", "property": "point defect", "of": {"defect": "Mg on Cu's site", "site": ["Cu", "4c", 0.0363, 0, 0.2854]}, "method": {"name": "HSE06 supercell at one k-point, with the atoms held where r²SCAN+rVV10 left them after a search in PBEsol, and corrected for its size", "program": "VASP 6.6.1, with our DFT code for the band gap and the permittivities, and pydefect 0.10.1 for the correction", "known_error": "Twenty donors' levels were 0.13 eV from measured ones on average, but the eight deeper than 0.1 eV were 0.3 off and the worst 1.2."}, "notes": ["Charges from +1 to −1 were calculated, in a supercell of 96 atoms whose images lie 11.7 Å apart. There, at one mean-value k-point, away from Γ, VASP relaxed 13 defect structures with PBEsol, and then, with r²SCAN+rVV10, the best at each charge that the defect held. A relaxation stops, often at its first step in the second functional, once it is predicted to gain under 4 meV more in the first or 8 meV in the second, and that gain is counted. One that runs out of steps may have up to 50 meV left. The size correction (after Kumagai and Oba) uses a static permittivity of 12.6 to 13.5 by axis. Of three sites it is on the one that is lowest at a charge of +1, by 0.21 and 0.21 eV in PBEsol. Its other charges were started only there, and on another site its levels may differ.", "Only the nearest neighbours are listed, so longer bonds may be left out.", "A shallow level's depth isn't the hybrid's own, since the model takes its mass and permittivity from the study in r²SCAN.", "The remaining notes are on the crystal's structure and ground state.", "r²SCAN+rVV10 puts Cu's and Ag's filled d levels too high, so such a compound's gap is typically 0.6 to 1.1 eV too narrow, and can close.", "With spin–orbit coupling a gap in r²SCAN+rVV10 is usually too narrow, so it needn't be nearer the real one than the gap without."], "caution": "Some of these results are doubtful; see the notes after them.", "structure": {"cell": {"a": 35.382, "b": 5.875, "c": 5.86, "beta": 99.27}, "sites": [["Cu", "4c", 0.0363, 0, 0.2854], ["Cu", "4c", 0.1253, 0.5145, 0.3844], ["Cu", "4c", 0.2057, 0.5201, 0.9399], ["Ga", "4c", 0.0385, 0.498, 0.7887], ["Ga", "4c", 0.1246, 0.9961, 0.865], ["Ga", "4c", 0.2066, 0.9907, 0.4686], ["Te", "4c", 0.0812, 0.2501, 0.5629], ["Te", "4c", 0.0811, 0.7529, 0.0913], ["Te", "4c", 0.1663, 0.2633, 0.1652], ["Te", "4c", 0.2499, 0.2538, 0.7637], ["Se", "2a", 0, 0.2501, 0], ["Se", "2b", 0, 0.7478, 0.5], ["Se", "4c", 0.1649, 0.7494, 0.6637]], "relaxed_in": "r²SCAN+rVV10", "starting_structure": "a calculated one from the Materials Project"}, "values": {"host_band_gap_eV": 1.31, "stable_charges": [1, 0], "transition_levels": [{"charges": "+1/0", "above_valence_band_eV": 1.31, "below_conduction_band_eV": 0.0, "kind": "shallow donor"}]}, "ground_state": {"method": "r²SCAN+rVV10", "program": "our DFT code", "energy_above_hull_meV_per_atom": 17, "magnetic_order": "none"}, "notes_on_the_results": {"notes": ["VASP then ran HSE06 on three of the defect's structures and on the perfect cell, with the atoms held. Those are the states that were stable in r²SCAN or might become so, and the hybrid hasn't tested any other charge. The valence-band top is the perfect cell's highest level, moved by r²SCAN's step from its k-point to the true top, and the gap of 1.3 eV is HSE06's by our DFT code. These values leave out spin–orbit coupling, which narrows the ground state's gap by 0.13 eV.", "As the Fermi level rises through the gap, the defect's charge goes from +1 to 0. (+1/0) is shallow: no deeper state of its electron was found, and a hydrogen-like model with a calculated band mass of 0.11 free-electron masses binds it by under 0.01 eV. No negative state was found to be stable in the gap (though the crossing (+1/−1) lies only 0.18 eV inside the conduction band).", "Counting from the valence-band top, the study from r²SCAN+rVV10's energies, in the same gap, has (+1/0) shallow, under 0.01 eV from the conduction-band bottom by a hydrogen-like model.", "At a charge of +1, it has 2 Se at 2.56 Å and 2 Te at 2.73 Å, where Cu had 2 Se at 2.44 Å and 2 Te at 2.55 Å.", "In HSE06 some of the charge is in a band at a charge of 0, so that state is left out.", "At a charge of −1 the extra electrons spread widely from each of the search's usual starting structures that settled in PBEsol, whose conduction band lies too low. So four distorted starting structures were relaxed again at a k-point where that band lies 0.34 eV higher. The lowest structure that kept those electrons localised was relaxed in r²SCAN+rVV10 at the usual k-point, and kept them there too.", "These further numbers aren't settled. A state at a charge of 0 isn't counted, since some of the charge is in a band. If it is counted, then by HSE06's own states, at +1, 0 and −1, (+1/0) lies 0.31 eV inside the conduction band. The energy of so spread an electron depends on the cell. At its one k-point, the perfect crystal's lowest empty level lies 0.47 eV above the conduction-band bottom, and the electron gains up to 0.05 eV by exchange with itself.", "The remaining notes are on the crystal's structure and ground state.", "The ground state's band edges weren't searched for again with spin–orbit coupling, so its gap with that may be too wide."]}, "run_times": {"this_property": ["Our DFT code, r²SCAN single point (24 atoms, 20 k-points): 29 s on 4 vCPUs (AMD EPYC 9R45).", "Our DFT code, r²SCAN single point (24 atoms, 80 k-points): 26 s on 16 vCPUs (AMD EPYC).", "Our DFT code, r²SCAN single point with band energies, 3 runs (24 atoms): from 54 s (35 k-points, bands at 4 k-points) to 5.1 min (42 k-points, bands at 62 k-points) on 4 vCPUs (Intel Xeon), summing to 7.1 min.", "Our DFT code, HSE06 single point with band energies (24 atoms, 25 k-points, bands at 1 k-point): 7.7 min on 32 vCPUs (Intel Xeon).", "Our DFT code, r²SCAN DFPT Γ-point phonons, permittivity and Born charges with their ground state (24 atoms, 80 k-points, further k-points of its own for the field's response): 12 min on 16 vCPUs (AMD EPYC).", "pydefect, finite-size charge corrections, 16 runs: 2 to 5 s each on 4 vCPUs, summing to 42 s.", "Its runs, timed or not, include those on the perfect crystal, and the semilocal search for the defect's structures."]}}